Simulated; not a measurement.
{"formula": "Ba2LaV3O11", "space_group": "P2_1/c", "property": "relaxed structure and formation energy", "method": {"name": "r²SCAN", "program": "dft", "known_error": "On oxides and halides in our tests, it missed measured formation enthalpies by 0.07 eV per atom and volumes by 1% on average. Its competing phases and elements may have used any of our builds. Put on one zero, their energies agreed within 0.13 meV per atom in nine of ten, but about one magnetic run in fifty ended in another state."}, "notes": ["A learned potential took the relaxation's first steps, and DFT finished it. No distortion of lower symmetry was looked for, except any that an order of spins or orbitals brings, so the crystal may be unstable against one.", "The hull is built from a list of measured and predicted phases of these elements, in the same method. Most of those were relaxed by a learned potential and then loosely by DFT, which in a few left the potential's cell as it was.", "In our tests the cohesive energies of 22 transition metals missed by 0.4 eV per atom on average, and a compound carries its elements' errors in proportion.", "A label such as Ba1 counts that element's sites, in the structure's order.", "The formation energy is relative to bcc Ba, double hcp La, bcc V and O₂ molecules.", "Our list of phases has no other structure of this formula, so none was compared.", "The relaxed crystal is itself among the listed phases, one from the Materials Project.", "In our tests on thirteen oxides of pentavalent V, the gap in r²SCAN was from 13% narrower than the measured one to 30% wider, and more often wider."], "values": {"formation_energy_eV_per_atom": -3.127, "energy_above_hull_meV_per_atom": 6, "cohesive_energy_eV_per_atom": 6.26, "band_gap_eV": 3.93, "gap_is_direct": true, "least_direct_gap_eV": 3.93, "density_g_per_cm3": 4.61, "volume_Å3_per_atom": 15.75, "magnetic_order": "none", "dimensions_of_bonding": 3, "is_polar": false, "nearest_neighbours_Å": {"V–O": 1.67, "La–O": 2.39, "Ba–O": 2.72}, "neighbours": {"Ba1": "11 O at 2.78 to 3.14 Å", "Ba2": "12 O at 2.72 to 3.46 Å", "La": "8 O at 2.39 to 2.80 Å", "V1, V2 and V3": "4 O at 1.67 to 1.80 Å [VO₄ tetrahedron, angles 104 to 117°]", "O1, O2, O3 and O4": "1 V at 1.67 to 1.68 Å and 3 Ba at 2.72 to 2.99 Å", "O5": "2 V at 1.80 Å (168° apart) and 2 Ba at 3.14 Å", "O6": "1 V at 1.67 Å and 2 Ba at 2.87 and 2.90 Å", "O7": "1 V at 1.70 Å, 1 La at 2.40 Å and 2 Ba at 3.06 and 3.45 Å", "O8": "1 V at 1.70 Å, 1 La at 2.39 Å and 1 Ba at 3.09 Å", "O9": "1 V at 1.71 Å, 2 La at 2.76 and 2.80 Å and 1 Ba at 2.83 Å", "O10 and O11": "1 V at 1.74 Å, 2 La at 2.47 to 2.49 Å and 1 Ba at 3.41 to 3.43 Å"}, "shortest_distances_of_other_pairs_Å": {"La–V": 3.31, "Ba–V": 3.55, "V–V": 3.58}, "lowest_mixture_of_other_formulas": [{"formula": "Ba2V2O7", "space_group": "P-1", "share_of_atoms": 0.647, "formation_energy_eV_per_atom": -3.049, "structure_is_from": "the Materials Project"}, {"formula": "LaVO4", "space_group": "I4_1/amd", "share_of_atoms": 0.353, "formation_energy_eV_per_atom": -3.287, "structure_is_from": "the Materials Project"}], "energy_above_that_mixture_meV_per_atom": 6}, "structure": {"cell": {"a": 12.465, "b": 7.796, "c": 11.313, "beta": 103.1}, "sites": [["Ba", "4e", 0.0535, 0.2469, 0.3887], ["Ba", "4e", 0.2624, 0.7269, 0.9403], ["La", "4e", 0.4984, -0.0002, 0.2093], ["V", "4e", 0.1802, 0.0205, 0.1714], ["V", "4e", 0.1833, 0.0199, 0.6702], ["V", "4e", 0.4011, 0.2462, 0.4754], ["O", "4e", 0.1075, 0.5575, 0.7671], ["O", "4e", 0.1113, 0.5608, 0.0389], ["O", "4e", 0.1217, 0.5529, 0.5334], ["O", "4e", 0.126, 0.5553, 0.2792], ["O", "4e", 0.1657, 0.2497, 0.6667], ["O", "4e", 0.282, 0.14, 0.4459], ["O", "4e", 0.3105, 0.5574, 0.7137], ["O", "4e", 0.3142, 0.555, 0.193], ["O", "4e", 0.3834, 0.0365, 0.972], ["O", "4e", 0.4804, 0.2088, 0.3698], ["O", "4e", 0.4817, 0.2082, 0.6199]], "relaxed_in": "r²SCAN", "before_relaxation": {"source": "a calculated one from the Materials Project", "space_group": "P2_1/c", "cell": {"a": 12.635, "b": 7.889, "c": 11.565, "beta": 103.45}, "sites": [["Ba", "4e", 0.0538, 0.2467, 0.3891], ["Ba", "4e", 0.2644, 0.7268, 0.9417], ["La", "4e", 0.4974, 0.0001, 0.2158], ["V", "4e", 0.1822, 0.0201, 0.1735], ["V", "4e", 0.1854, 0.0194, 0.6695], ["V", "4e", 0.4026, 0.25, 0.4749], ["O", "4e", 0.1064, 0.5561, 0.7668], ["O", "4e", 0.1108, 0.5607, 0.0383], ["O", "4e", 0.1246, 0.5536, 0.5346], ["O", "4e", 0.13, 0.5581, 0.2794], ["O", "4e", 0.1677, 0.2496, 0.667], ["O", "4e", 0.2852, 0.1355, 0.4456], ["O", "4e", 0.3132, 0.5583, 0.7203], ["O", "4e", 0.3176, 0.552, 0.1893], ["O", "4e", 0.3792, 0.0337, 0.9723], ["O", "4e", 0.4819, 0.2168, 0.368], ["O", "4e", 0.4856, 0.2136, 0.6193]]}}, "notes_on_the_results": {"notes": ["Through its 11 O, Ba1 shares a face with 1 Ba, edges with 7 Ba and 6 V, and corners with 2 Ba and 1 V. Through its 12 O, Ba2 shares faces with 1 Ba and 2 La, edges with 5 Ba, 2 La and 5 V, and corners with 2 V. Through its 8 O, La shares faces with 2 Ba, edges with 2 Ba, 3 La and 2 V, and corners with 4 V. Through their 4 O, V1 and V2 each share edges with 5 Ba, and corners with 1 La and 1 V (V–O–V 168°). Through its 4 O, V3 shares edges with 1 Ba and 2 La, and corners with 3 Ba and 2 La.", "The LaVO₄ in the mixture lies 10 meV per atom below a measured form, which is in space group P2_1/c (COD 2300278).", "No moments survive from a start with parallel spins.", "The band gap is direct, at the zone-boundary point k = (0, 0.5, 0). The valence bands are as high at the zone-boundary point k = (0.5, 0, 0), to within 0.01 eV. Here k is in the reciprocal axes of the conventional cell."]}, "run_times": {"relaxation_and_ground_state": ["The learned potential PET-OMat, first guess at the structure, which DFT may not use (68 atoms): 12 s on 4 vCPUs (Intel Xeon).", "r²SCAN single point (68 atoms, 12 k-points, spin-polarised): 35 s on 16 vCPUs (Intel Xeon).", "r²SCAN single point (68 atoms, 36 k-points): 76 s on 4 vCPUs (Intel Xeon 6975P-C).", "r²SCAN relaxation (68 atoms, 12 k-points, 7 steps): 5 s on one H100 GPU.", "r²SCAN single point with band energies, 2 runs (68 atoms, 12 k-points): 5 s (bands at 59 k-points) and 5 s (bands at 57 k-points) on one H100 GPU.", "r²SCAN single point with band energies (68 atoms, 12 k-points, bands at 19 k-points): 1.7 min on 4 vCPUs (Intel Xeon 6975P-C).", "Together these used 22 vCPU-minutes and 14 s of an H100."]}}